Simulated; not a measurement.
{"formula": "NbBr5", "space_group": "P-1", "property": "the band gap in LAK, TASK, mTASK or HLE17, semilocal stand-ins for a hybrid", "method": {"name": "a meta-GGA made for gaps, starting from the crystal as relaxed in r²SCAN+rVV10", "program": "VASP 6.6.1", "settings": {"functional": "TASK"}, "run_in": "TASK", "in_general": "Each meta-GGA is self-consistent on the ground state's structure and magnetic order, without spin–orbit coupling. In our tests against measured gaps, mean errors for s–p semiconductors and wide-gap insulators were: TASK +0.1 and −0.5 eV, mTASK +0.4 and +0.5, LAK −0.2 and −2.4, HLE17 −0.3 and −1.7, and r²SCAN −0.6 and −2.5. All were low for oxides with empty d shells, and TASK averaged −0.7 in oxides and fluorides. VASP gives the levels, and our own scripts find the band edges. Any check in GPAW calls Libxc through a wrapper of our own for LAK and HLE17, and makes some of its PAW files afresh."}, "values": {"band_gap_in_TASK_in_eV": 2.11, "excess_of_the_least_direct_gap_over_the_band_gap_in_TASK_in_eV": 0.06}, "structure": {"cell": {"a": 6.485, "b": 7.067, "c": 9.614, "alpha": 108.93, "beta": 90.89, "gamma": 116.15}, "sites": [["Nb", "2i", 0.1073, 0.2225, 0.2236], ["Br", "2i", 0.0763, 0.8139, 0.5621], ["Br", "2i", 0.1236, 0.6156, 0.8516], ["Br", "2i", 0.2479, 0.1873, 0.9547], ["Br", "2i", 0.3105, 0.0051, 0.2484], ["Br", "2i", 0.4559, 0.5861, 0.3348]], "relaxed_in": "r²SCAN+rVV10", "starting_structure": "a measured one from the Crystallography Open Database"}, "notes_on_the_results": {"notes": ["Band gap in TASK, by VASP, on the structure that r²SCAN+rVV10 gave: 2.11 eV, indirect, from a point near k = (0.15, −0.17, 0.05) to a point near k = (0.27, 0.2, −0.34). The least direct gap is 2.17 eV, at a point near k = (0.18, −0.16, 0.05). Here k is in the reciprocal axes of the conventional cell.", "Band gap in r²SCAN+rVV10 itself, by our DFT code in the ground state: 1.75 eV, indirect, from a point near k = (0.14, −0.15, 0.04) to a point near k = (0.28, 0.19, −0.35)."]}, "run_times": {"this_calculation": ["VASP, TASK ground state and band-edge search (12 atoms, 32 k-points): 7.9 min on 16 vCPUs (Intel Xeon)."]}}